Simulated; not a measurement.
{"formula": "CuMgPtO4", "space_group": "Imma", "property": "magnetic moments under pressure", "method": {"name": "r²SCAN, from cells of slightly less and more volume with the shape and atoms relaxed, at 0 K", "program": "dft", "known_error": "In our tests of r²SCAN on three strongly magnetic metals, the net moment's fall with pressure was within 12% of the measured one in two of them, but three times too small in YFe₂, and in 29 crystals whose d ln m/d ln V was 1 or more, another meta-GGA found no magnetic order in half, and typically differed by a factor of two in the rest."}, "notes": ["The remaining notes are on the crystal's structure and ground state.", "r²SCAN binds monovalent Cu in oxides too weakly against divalent Cu and the metal, by about 0.1 eV for each Cu atom in our test against measurement. So it makes Cu₂O unstable against CuO and Cu, though the real one is stable.", "The ground state's band edges weren't searched for again with spin–orbit coupling, so its gap with that may be too wide. The ground state's two gaps alone don't show whether spin–orbit coupling has inverted the bands.", "Without a U, r²SCAN can turn an insulating oxide or halide with moments into a metal.", "r²SCAN can give a metal moments that are too large, or that the real one lacks, and can choose the wrong order."], "caution": "Some of these results are doubtful; see the notes after them.", "values": {"log_moment_slope_with_log_volume": 0.15, "hydrostatic_bulk_modulus_GPa": 146}, "structure": {"cell": {"a": 5.967, "b": 5.962, "c": 8.702}, "sites": [["Cu", "4e", 0, 0.25, 0.6475], ["Mg", "4c", 0.25, 0.25, 0.25], ["Pt", "4a", 0, 0, 0], ["O", "8h", 0, 0.0127, 0.2312], ["O", "8i", 0.2305, 0.25, 0.0107]], "relaxed_in": "r²SCAN", "starting_structure": "a calculated one, made by putting other elements into a structure from the Materials Project or the Crystallography Open Database and relaxing it with the learned potential PET-OMat"}, "ground_state": {"method": "r²SCAN", "program": "dft", "energy_above_hull_meV_per_atom": 72, "magnetic_order": "antiferromagnetic"}, "notes_on_the_results": {"notes": ["With 2% less and more volume (steps of 0.02 in ln V), and the shape and atoms relaxed, in the same magnetic order, the pressure changes by +3.09 and −2.76 GPa, which is a bulk modulus of 146 GPa. Each 1% of volume changes a by 0.48%, b by 0.27% and c by 0.25%.", "The integral of the spin density's size, which is 0.14 μB per atom, changes by −0.31% when squeezed and by +0.28% when stretched, so d ln m/d ln V is 0.15.", "In this method a strain lowers the structure's energy, so it is mechanically unstable, and these results are for it with its symmetry kept.", "Spin–orbit coupling may invert the bands, and these values, which leave it out, could then be far off.", "The remaining notes are on the crystal's structure and ground state.", "Started from a learned potential's guess instead, DFT relaxes the crystal into another form, with space group Imma and 10.74 Å³ per atom, which is 14 meV per atom lower, and which the energy above the hull doesn't count."]}, "run_times": {"this_property": ["r²SCAN relaxation in a fixed cell, 7 runs (28 atoms, 288 k-points, spin-polarised): from 61 s (1 step) to 2.8 min (4 steps) on 16 vCPUs (AMD EPYC), summing to 13 min."]}}